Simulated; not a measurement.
{"formula": "C26H26S2", "space_group": "P-1", "property": "Bader charges", "method": {"name": "r²SCAN+rVV10, with Bader's analysis of the density", "program": "our DFT code", "known_error": "In our tests on over 100 crystals, our DFT code's and VASP's mean charges of an element differed by 0.01 e in the median, and by about 0.3 e at most, in perchlorates, where our DFT code's match a calculation with all the electrons."}, "notes": ["Sites are numbered by element in the order of the structure's list, and are given only where an element's atoms differ by 0.05 e or more.", "A Bader charge is not an oxidation state: in a salt it's usually smaller, and in an alloy it also counts how the atoms share the space.", "Our own script averages the atoms' charges, and gives any maximum of the density on a bond between two like atoms of a non-metal or metalloid to those atoms.", "The remaining notes are on the crystal's structure and ground state.", "In a crystal of molecules, the gap in r²SCAN+rVV10 was typically 35 to 45% narrower than by G₀W₀ in our tests."], "structure": {"cell": {"a": 4.468, "b": 9.313, "c": 12.125, "alpha": 88.94, "beta": 80.04, "gamma": 78.37}, "sites": [["C", "2i", 0.005, 0.4248, 0.3985], ["C", "2i", 0.0604, 0.0507, 0.7967], ["C", "2i", 0.0188, 0.3221, 0.0599], ["C", "2i", 0.1355, 0.8009, 0.8889], ["C", "2i", 0.0903, 0.0759, 0.155], ["C", "2i", 0.1573, 0.8395, 0.2593], ["C", "2i", 0.1935, 0.4398, 0.5754], ["C", "2i", 0.1953, 0.3666, 0.4738], ["C", "2i", 0.2157, 0.8738, 0.3638], ["C", "2i", 0.3147, 0.7063, 0.2065], ["C", "2i", 0.408, 0.3568, 0.6403], ["C", "2i", 0.4317, 0.7767, 0.4127], ["C", "2i", 0.4715, 0.3911, 0.7443], ["H", "2i", 0.0082, 0.367, 0.3213], ["H", "2i", 0.1492, 0.5882, 0.9673], ["H", "2i", 0.138, 0.1042, 0.8631], ["H", "2i", 0.0961, 0.9768, 0.4052], ["H", "2i", 0.1327, 0.3681, 0.1199], ["H", "2i", 0.2454, 0.8452, 0.9512], ["H", "2i", 0.2681, 0.0061, 0.7358], ["H", "2i", 0.1908, 0.1199, 0.2203], ["H", "2i", 0.1961, 0.2831, -0.0132], ["H", "2i", 0.324, 0.7575, 0.8199], ["H", "2i", 0.2864, 0.0339, 0.0882], ["H", "2i", 0.2646, 0.6791, 0.1259], ["H", "2i", 0.3533, 0.4938, 0.7862], ["S", "2i", 0.4587, 0.1987, 0.4586]], "relaxed_in": "r²SCAN+rVV10", "starting_structure": "a measured one from the Crystallography Open Database"}, "values": {"mean_charges_e": {"C": -0.02, "H": 0.01, "S": 0.16}, "charges_of_unlike_sites_e": {"C1": 0.02, "C2": 0.03, "C3": -0.02, "C4": 0.04, "C5": 0.03, "C6": 0.0, "C7": 0.03, "C8": -0.19, "C9": -0.01, "C10": -0.04, "C11": 0.02, "C12": -0.21, "C13": -0.03, "H1": 0.05, "H2": 0.0, "H3": 0.0, "H4": 0.05, "H5": -0.01, "H6": -0.01, "H7": 0.02, "H8": -0.01, "H9": 0.01, "H10": -0.01, "H11": -0.01, "H12": 0.03, "H13": 0.04}, "mean_basin_volumes_Å3": {"C": 9.6, "H": 7.0, "S": 25.8}}, "ground_state": {"method": "r²SCAN+rVV10", "program": "our DFT code", "energy_above_hull_meV_per_atom": 93, "magnetic_order": "none"}, "run_times": {"this_property": ["Our DFT code, r²SCAN+rVV10 single point with Bader charges (54 atoms, 84 k-points): 46 s on 16 vCPUs (Intel Xeon)."]}}